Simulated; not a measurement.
{"formula": "In2GaAlS4", "space_group": "I-4", "property": "orbital make-up of the electronic states", "method": {"name": "r²SCAN+rVV10, with Löwdin's projections of the states", "program": "our DFT code", "known_error": "In our tests on 61 crystals, our DFT code and VASP agreed within 0.05 eV on a centre and 1 point on a share nine times in ten, but another choice of orbitals often changes a share by 10 to 60% of itself, and typically moves a centre by 0.1 eV, or by 0.3 for an early metal's d and 0.7 for a metal's p."}, "notes": ["Our DFT code projects the states on free atoms' orbitals, made orthogonal by Löwdin's method, and our own script averages over energy, so counts and shares are approximate.", "A shell's centre is the mean energy of the middle 80% of its filled states, over all its element's atoms, and its marks are the means around their 10% and 90% points. Its count includes its share of the bonds, so a formally empty shell has one too.", "Energies are from the valence-band top, and states are counted down to −17 eV. A shell may have gaps between its marks, so its centre is a mean and needn't be a level. Weight in a distant band can pull a mark far out, and the centre too.", "The shares of the highest filled and the lowest empty state are means over any states that are degenerate with them. Those within 0.3 eV can differ, since a flatter band nearby can outweigh that state.", "The rest of the states lies in shells that aren't named, such as most elements' outer s, or in no orbital, as between the atoms.", "These states are calculated without spin–orbit coupling, which would split In 5p.", "The remaining notes are on the crystal's structure and ground state.", "The gap in r²SCAN+rVV10 is typically 20 to 30% too narrow, by our tests."], "structure": {"cell": {"a": 6.903, "c": 8.085}, "sites": [["In", "2a", 0, 0, 0], ["In", "2c", 0, 0.5, 0.25], ["Ga", "2b", 0, 0, 0.5], ["Al", "2d", 0, 0.5, 0.75], ["S", "8g", 0.156, 0.2509, 0.6274]], "relaxed_in": "r²SCAN+rVV10", "starting_structure": "a calculated one from the Alexandria database"}, "values": {"filled_shells": {"In 5s": {"electrons_per_atom": 1.9, "centre_eV": -2.98, "lower_mark_eV": -5.6, "upper_mark_eV": -0.6}, "In 5p": {"electrons_per_atom": 0.9, "centre_eV": null, "lower_mark_eV": null, "upper_mark_eV": -2.1}, "Ga 4s": {"electrons_per_atom": 1.0, "centre_eV": -8.56, "lower_mark_eV": -14.2, "upper_mark_eV": -4.5}, "Ga 4p": {"electrons_per_atom": 1.7, "centre_eV": null, "lower_mark_eV": null, "upper_mark_eV": -2.5}, "Al 3p": {"electrons_per_atom": 1.6, "centre_eV": null, "lower_mark_eV": null, "upper_mark_eV": -2.4}, "S 3p": {"electrons_per_atom": 4.7, "centre_eV": -3.37, "lower_mark_eV": -6.1, "upper_mark_eV": -1.4}}, "shares_within_0.3_eV_of_the_valence_band_top_percent": {"S 3p": 51, "In 5s": 41, "In 5p": 2, "Ga 4s": 1, "the rest": 4}, "shares_within_0.3_eV_of_the_conduction_band_bottom_percent": {"In 5p": 59, "S 3p": 7, "Al 3p": 7, "Ga 4p": 6, "Ga 4s": 4, "In 5s": 1, "the rest": 16}, "shares_of_the_highest_filled_state_percent": {"S 3p": 55, "In 5s": 40, "Ga 4s": 1, "the rest": 4}, "shares_of_the_lowest_empty_state_percent": {"In 5p": 64, "Al 3p": 9, "Ga 4p": 9, "S 3p": 3, "the rest": 15}}, "ground_state": {"method": "r²SCAN+rVV10", "program": "our DFT code", "energy_above_hull_meV_per_atom": 147, "magnetic_order": "none"}, "notes_on_the_results": {"notes": ["Part of In 5p lies far down, among the s bands, which pull its lower mark down to −13.5 eV, and can pull its centre too, which comes out at −4.67 eV, so neither is given as a value.", "Part of Ga 4p lies far down, among the s bands, which pull its lower mark down to −13.4 eV, and can pull its centre too, which comes out at −6.94 eV, so neither is given as a value.", "Part of Al 3p lies far down, among the s bands, which pull its lower mark down to −13.6 eV, and can pull its centre too, which comes out at −7.22 eV, so neither is given as a value."]}, "run_times": {"this_property": ["Our DFT code, r²SCAN+rVV10 single point with density of states (8 atoms, 5×5×5 k-mesh, 12×12×12 k-mesh for the density of states): 23 s on 16 vCPUs (AMD EPYC)."]}}